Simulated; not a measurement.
{"formula": "La2MoO6", "space_group": "C2/c", "property": "electronic permittivity and Born charges", "method": {"name": "HSE06 perturbation theory, with the ions held, on the structure from r²SCAN", "program": "dft", "known_error": "In our tests of HSE06 on 19 crystals without moments, the electronic permittivity was typically 2% from the measured one, and at worst 35% too low."}, "notes": ["The indices and the reflectance, at normal incidence, hold well below the gap and above the vibrations, and the polarisability is by Clausius and Mossotti's relation. A single permittivity is a mean over directions, and the single index and the reflectance follow from the mean electronic permittivity. The principal indices are listed lowest first, and the birefringence is their spread.", "Tensors have x along a and y in the plane of a and b, and a Born tensor is that of the atom at its site's listed position, with a row for each direction of the field. An element's sites are numbered in the structure's order.", "The structure's stability wasn't tested in HSE06.", "The remaining notes are on the crystal's structure and ground state.", "The gap in r²SCAN is typically 20 to 30% too narrow, by our tests."], "structure": {"cell": {"a": 17.03, "b": 11.637, "c": 5.641, "beta": 107.99}, "sites": [["La", "4e", 0, 0.1132, 0.25], ["La", "4e", 0, 0.6324, 0.25], ["La", "8f", 0.1722, 0.1166, 0.8853], ["Mo", "8f", 0.1533, 0.3561, 0.4414], ["O", "8f", 0.0753, 0.2402, 0.5894], ["O", "8f", 0.0823, 0.4619, 0.4818], ["O", "8f", 0.0932, 0.0144, 0.0785], ["O", "8f", 0.1075, 0.2784, 0.1528], ["O", "8f", 0.2262, 0.2987, 0.7243], ["O", "8f", 0.2284, 0.4432, 0.3626]], "relaxed_in": "r²SCAN", "starting_structure": "a guess, made by putting other elements into another crystal's structure, and relaxing or resizing it with learned potentials"}, "values": {"electronic_permittivity": 4.09, "refractive_index": 2.02, "principal_refractive_indices": [1.993, 2.016, 2.058], "birefringence": 0.065, "reflectance_below_the_gap": 0.114, "electronic_polarisability_Å3_per_formula_unit": 16.1, "electronic_permittivity_tensor": [[4.24, 0, -0.01], [0, 3.97, 0], [-0.01, 0, 4.07]], "born_charges_e": [{"site": "La1", "mean": 4.17, "tensor": [[4.31, 0, 0.29], [0, 4.29, 0], [0.53, 0, 3.91]]}, {"site": "La2", "mean": 4.46, "tensor": [[5.01, 0, -0.49], [0, 3.99, 0], [-0.25, 0, 4.39]]}, {"site": "La3", "mean": 4.41, "tensor": [[4.16, 0.04, 0.2], [0.42, 4.42, -0.58], [-0.4, 0.1, 4.64]]}, {"site": "Mo", "mean": 5.37, "tensor": [[6.08, 0.42, -0.21], [0.53, 4.93, -0.29], [0.15, -0.26, 5.1]]}, {"site": "O1", "mean": -2.64, "tensor": [[-2.78, 0.11, 0.21], [0.09, -2.79, -0.02], [0.09, -0.11, -2.36]]}, {"site": "O2", "mean": -2.08, "tensor": [[-2.67, 1.33, 0.4], [1.21, -2.49, 0.14], [0.28, 0.12, -1.08]]}, {"site": "O3", "mean": -2.77, "tensor": [[-3.01, -0.04, 0.25], [-0.02, -2.65, 0.25], [0.39, 0.25, -2.64]]}, {"site": "O4", "mean": -2.16, "tensor": [[-1.37, -0.27, -0.37], [-0.19, -1.79, -0.94], [-0.44, -0.95, -3.32]]}, {"site": "O5", "mean": -2.23, "tensor": [[-1.79, 0.23, -1.02], [0.14, -1.72, 0.83], [-0.92, 0.67, -3.19]]}, {"site": "O6", "mean": -2.21, "tensor": [[-3.28, -1.15, 0.63], [-1.31, -2.05, 0.17], [0.71, 0.25, -1.3]]}]}, "ground_state": {"method": "r²SCAN", "program": "dft", "energy_above_hull_meV_per_atom": 0, "magnetic_order": "none"}, "run_times": {"this_property": ["HSE06 single point (36 atoms, 12 k-points): 65 s on 16 vCPUs (Intel Xeon).", "HSE06 DFPT permittivity and Born charges with their ground state (36 atoms, 12 k-points, further k-points of its own for the field's response): 5.8 min on 32 vCPUs (Intel Xeon).", "Together these used 3.4 vCPU-hours."]}}